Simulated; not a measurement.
{"formula": "Zr3Pd12Ag", "space_group": "P4/mmm", "property": "electric field gradients and quadrupole couplings", "method": {"name": "r²SCAN", "program": "dft", "known_error": "In our tests on 74 crystals, 83 quadrupole couplings of various elements lay typically 10% from the measured ones, and within 25% four times in five, though small ones can be far off."}, "caution": "Some of these results are doubtful; see the notes after them.", "values": {"sites": null}, "structure": {"cell": {"a": 3.988, "c": 15.995}, "sites": [["Zr", "1a", 0, 0, 0], ["Zr", "2g", 0, 0, 0.255], ["Pd", "1c", 0.5, 0.5, 0], ["Pd", "1d", 0.5, 0.5, 0.5], ["Pd", "2h", 0.5, 0.5, 0.248], ["Pd", "4i", 0, 0.5, 0.1241], ["Pd", "4i", 0, 0.5, 0.3723], ["Ag", "1b", 0, 0, 0.5]], "relaxed_in": "r²SCAN", "starting_structure": "a guess, made by putting other elements into another crystal's structure, and relaxing or resizing it with learned potentials"}, "ground_state": {"method": "r²SCAN", "program": "dft", "energy_above_hull_meV_per_atom": 0, "magnetic_order": "none"}, "notes_on_the_results": {"notes": ["The gradients are for atoms at rest. Vzz is the tensor's principal value of largest size, in 10²¹ V/m², and η its asymmetry. C_Q is the size of eQVzz/h, for ¹⁰⁵Pd, which has spin 5/2 and Q = +660 mb (Stone, IAEA, INDC(NDS)-0833, 2021). A site's number counts its element's sites in the structure's order. None is given as a value, since a gradient at Pd didn't settle.", "At Pd1, Vzz = −9.11 along c and η = 0, so ¹⁰⁵Pd has C_Q = 145 MHz and its highest NQR line at 43.6 MHz.", "The gradient at Pd2 didn't settle, since its Vzz of about −0.57 changes by 0.29 on a coarser mesh of k-points.", "At Pd3, Vzz = −10.3 along c and η = 0, so ¹⁰⁵Pd has C_Q = 165 MHz and its highest NQR line at 49.4 MHz.", "At Pd4, Vzz = −9.02 at right angles to c and η = 0.14, so ¹⁰⁵Pd has C_Q = 144 MHz and its highest NQR line at 43.0 MHz.", "At Pd5, Vzz = −6.31 at right angles to c and η = 0.37, so ¹⁰⁵Pd has C_Q = 101 MHz and its highest NQR line at 29.4 MHz.", "By Löwdin's projections, Pd1's d orbitals hold 9.29 electrons, and dxy + dx²−y² − (dxz + dyz)/2 − dz² is −0.06, with z along the axis of Vzz; Pd3's d orbitals hold 9.31 electrons, and dxy + dx²−y² − (dxz + dyz)/2 − dz² is −0.05, with z along the axis of Vzz; Pd4's d orbitals hold 9.31 electrons, and dxy + dx²−y² − (dxz + dyz)/2 − dz² is −0.05, with z along the axis of Vzz. These counts move charge from anions to cations, so they compare only between sites with like neighbours, and to about 0.03 electron. A positive imbalance makes Vzz more positive, but uneven p orbitals, which aren't counted, often outweigh it.", "Vzz at other sites: Zr1 −0.86, Zr2 −0.17, Ag +1.39.", "At another element's site that isn't called unsure, a coarser mesh of k-points may change the gradient by up to a quarter, or by 0.04 × 10²¹ V/m² where it is small."]}, "run_times": {"this_property": ["r²SCAN single point with electric field gradients (16 atoms, 726 k-points): 17 s on 16 vCPUs (AMD EPYC).", "r²SCAN single point with electric field gradients (16 atoms, 324 k-points): 53 s on 4 vCPUs (Intel Xeon).", "r²SCAN single point (16 atoms, 864 k-points): 37 s on 16 vCPUs (Intel Xeon).", "Together these used 18 vCPU-minutes."]}}